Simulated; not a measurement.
{"material": "amorphous Al₀.₆Ta₀.₄O₁.₉ on 4H-SiC", "family": "amorphous insulators on GaN and silicon carbide", "design": {"channel": "4H-SiC", "host": "Al", "guest": "Ta", "share": 0.4, "nitrogen": 0}, "what": "one cell of amorphous Al₀.₆Ta₀.₄O₁.₉", "formula": "Al23Ta15O72", "method": "Quenched from the melt with the learned potential PET-MAD, which also gave the vibrations, and relaxed with its cell in r²SCAN (our DFT code). The gap with vibrations is from one snapshot, so its difference from the gap at rest is noisy. A gap is at Γ. It passes over one filled level for every 20 anions, and up to as many empty ones that are spread over fewer than ten atoms. The optical permittivity is from r²SCAN in VASP.", "check_against_measurements": {"summary": "Barriers for holes were compared with 18 photoemission values from three groups, mostly of simple oxides on GaN. A change of insulator within one group's values was 0.63 eV off, against 1.03 eV for predicting no change, but among the metal oxides alone it was hardly better than predicting no change. Barriers for electrons failed the same check (1.6 eV off, no better than no change), and oxynitrides, the interface's own dipole and the other properties are unchecked.", "properties": {"barrier for holes": {"bar": "missed, with an error in a change of 0.63 eV, where 0.5 was allowed and predicting no change gives 1.03", "least_change_taken_as_resolved": "0.65 eV"}}, "failed": {"barrier for electrons": "an error in a change of 1.63 eV, against a bar of 0.50 and 1.60 for predicting no change"}}, "known_limit": "Against 12 measured cases on GaN and SiC, ten of this method's conduction edges were within about 0.8 eV, as often high as low. MgO's was about 3 eV too low, and that of an oxide of Al and Ti 1.5 eV too high. So a change in the barrier for electrons between insulators was no better than predicting none.", "caveats": ["By our own rule, a cell is partly crystallised if its cations' strongest Bragg peak is over half a perfect crystal's. Glassy ones have 0.15 to 0.4 of it, and some lie between.", "The hybrid's gaps of these glasses can miss those of real films by about 2 eV either way. Silica's is 9.9 eV against a measured 8.9 (Afanas'ev and Stesmans, 2000), and MgO's barriers on GaN are 2.3 eV for holes and 0.1 for electrons, against a measured 1.2 and 2.8 (Supardan and colleagues, 2019)."], "quench_ps": 14.1, "partly_crystallised": false, "density_g_cm3": 5.059, "optical_permittivity_zz": 3.085, "gap_ev": {"r2scan": 4.205, "hse06": 5.342, "dielectric_dependent_pbe0": 6.838, "dielectric_dependent_pbe0_with_vibrations": 6.488}, "cations": {"Al": {"anions_around": 4.435, "median_bond_angstrom": 1.799}, "Ta": {"anions_around": 5.4, "median_bond_angstrom": 1.95}}, "largest_force_left_ev_angstrom": 0.026, "structure_from_learned_potential": {"lattice_angstrom": [[11.459, 0.0, 0.0], [0.0, 11.459, 0.0], [0.0, 0.0, 11.459]], "sites_fractional": [["O", 0.6951, 0.6714, 0.5561], ["Al", 0.7697, 0.1477, 0.765], ["O", 0.0687, 0.483, 0.8682], ["O", 0.9475, 0.9998, 0.5155], ["Al", 0.3312, 0.0511, 0.7598], ["O", 0.5883, 0.5258, 0.1693], ["Al", 0.4078, 0.5993, 0.6701], ["O", 0.5152, 0.1258, 0.9923], ["O", 0.6803, 0.8329, 0.3597], ["Ta", 0.9177, 0.5868, 0.902], ["O", 0.1748, 0.6831, 0.1838], ["Ta", 0.9899, 0.8421, 0.5154], ["O", 0.8975, 0.4534, 0.4964], ["Ta", 0.1062, 0.0333, 0.9508], ["O", 0.5514, 0.6615, 0.976], ["O", 0.2433, 0.5845, 0.4057], ["O", 0.4417, 0.7392, 0.589], ["Ta", 0.7906, 0.9595, 0.0003], ["Al", 0.5237, 0.179, 0.8482], ["O", 0.8204, 0.6218, 0.3149], ["O", 0.3714, 0.5385, 0.8167], ["Al", 0.8369, 0.1019, 0.5053], ["Al", 0.2118, 0.303, 0.6311], ["O", 0.0334, 0.5107, 0.2997], ["Ta", 0.717, 0.1495, 0.2622], ["O", 0.3562, 0.9671, 0.5316], ["O", 0.258, 0.1084, 0.8919], ["O", 0.2094, 0.3533, 0.7817], ["Al", 0.4658, 0.6049, 0.2343], ["Al", 0.5732, 0.3796, 0.2163], ["O", 0.2317, 0.63, 0.9643], ["O", 0.0625, 0.2088, 0.9163], ["O", 0.2819, 0.9034, 0.7458], ["O", 0.4255, 0.2893, 0.8384], ["O", 0.9682, 0.0386, 0.0453], ["Ta", 0.5197, 0.8213, 0.0502], ["O", 0.5067, 0.6722, 0.3653], ["Ta", 0.0149, 0.322, 0.8136], ["O", 0.0982, 0.0633, 0.2332], ["Al", 0.6058, 0.0623, 0.5468], ["O", 0.0244, 0.6554, 0.4967], ["Al", 0.0081, 0.3337, 0.5155], ["Ta", 0.1777, 0.1929, 0.2914], ["O", 0.4817, 0.065, 0.757], ["O", 0.7076, 0.3093, 0.2353], ["O", 0.5825, 0.9131, 0.5424], ["O", 0.7249, 0.0729, 0.1197], ["Ta", 0.4495, 0.1191, 0.1355], ["Al", 0.3447, 0.1271, 0.5204], ["O", 0.2535, 0.6533, 0.6375], ["O", 0.877, 0.4159, 0.8918], ["O", 0.4456, 0.4829, 0.5779], ["O", 0.6436, 0.4716, 0.9242], ["Al", 0.2315, 0.4945, 0.8816], ["O", 0.8553, 0.8359, 0.9196], ["O", 0.6672, 0.7414, 0.1413], ["O", 0.3476, 0.5102, 0.1887], ["O", 0.3869, 0.8217, 0.9564], ["O", 0.8711, 0.2485, 0.521], ["O", 0.264, 0.1444, 0.6553], ["O", 0.1537, 0.8472, 0.521], ["O", 0.8769, 0.1105, 0.2922], ["O", 0.932, 0.8133, 0.6639], ["Al", 0.5181, 0.5516, 0.8723], ["O", 0.8685, 0.2611, 0.7594], ["O", 0.6354, 0.9078, 0.9729], ["Al", 0.9627, 0.8266, 0.8115], ["Ta", 0.2988, 0.8364, 0.6021], ["Al", 0.326, 0.3601, 0.1315], ["O", 0.1323, 0.4338, 0.5587], ["O", 0.7038, 0.0881, 0.4228], ["O", 0.2657, 0.3815, 0.9912], ["O", 0.7358, 0.0864, 0.6323], ["O", 0.0473, 0.9586, 0.827], ["O", 0.8059, 0.0583, 0.8775], ["Al", 0.6712, 0.5922, 0.0529], ["Ta", 0.1886, 0.5383, 0.2654], ["Al", 0.1583, 0.5827, 0.5377], ["Ta", 0.4817, 0.3507, 0.4947], ["O", 0.4709, 0.3077, 0.1288], ["O", 0.4044, 0.7262, 0.1529], ["O", 0.2036, 0.3593, 0.2327], ["O", 0.6445, 0.341, 0.5042], ["O", 0.8644, 0.8928, 0.1628], ["O", 0.2937, 0.1243, 0.3737], ["O", 0.2926, 0.1811, 0.1401], ["O", 0.0286, 0.7039, 0.8738], ["O", 0.9194, 0.8206, 0.3674], ["Al", 0.7024, 0.5949, 0.6881], ["Al", 0.2879, 0.2669, 0.8867], ["Al", 0.9565, 0.0178, 0.2017], ["Ta", 0.7886, 0.7713, 0.2619], ["O", 0.0564, 0.2686, 0.6566], ["O", 0.8266, 0.6032, 0.0365], ["O", 0.559, 0.6083, 0.7371], ["O", 0.7375, 0.4428, 0.6872], ["O", 0.4605, 0.9516, 0.1414], ["O", 0.0813, 0.2518, 0.4062], ["Al", 0.9348, 0.5683, 0.4021], ["Al", 0.735, 0.379, 0.8324], ["O", 0.4955, 0.1684, 0.5268], ["O", 0.1758, 0.9011, 0.0282], ["Al", 0.7808, 0.37, 0.5554], ["O", 0.5456, 0.1365, 0.2663], ["Ta", 0.2603, 0.7544, 0.0545], ["Ta", 0.5822, 0.7618, 0.4829], ["O", 0.3204, 0.295, 0.519], ["O", 0.4846, 0.3991, 0.3416], ["O", 0.8163, 0.63, 0.786], ["O", 0.6609, 0.2416, 0.8209]]}, "structure_after_r2scan": {"lattice_angstrom": [[11.516, 0.105, 0.138], [0.105, 11.076, -0.199], [0.138, -0.199, 11.553]], "sites_fractional": [["O", 0.6863, 0.6543, 0.5617], ["Al", 0.7807, 0.1302, 0.749], ["O", 0.0742, 0.4906, 0.8803], ["O", 0.948, 0.9885, 0.4732], ["Al", 0.3193, 0.062, 0.7587], ["O", 0.5916, 0.5243, 0.17], ["Al", 0.4033, 0.5937, 0.6877], ["O", 0.5306, 0.1363, 0.9833], ["O", 0.6779, 0.8195, 0.3641], ["Ta", 0.9174, 0.6113, 0.8889], ["O", 0.1995, 0.7248, 0.2234], ["Ta", 0.9877, 0.8356, 0.5272], ["O", 0.8924, 0.4608, 0.4842], ["Ta", 0.1123, 0.0633, 0.9854], ["O", 0.5487, 0.633, 0.9749], ["O", 0.2449, 0.596, 0.4263], ["O", 0.4464, 0.729, 0.6051], ["Ta", 0.7964, 0.9461, 0.9859], ["Al", 0.5299, 0.1962, 0.8455], ["O", 0.8107, 0.5974, 0.294], ["O", 0.3566, 0.5497, 0.834], ["Al", 0.8397, 0.1002, 0.4717], ["Al", 0.204, 0.2934, 0.6243], ["O", 0.0398, 0.5463, 0.3052], ["Ta", 0.7059, 0.1394, 0.254], ["O", 0.3584, 0.9475, 0.5137], ["O", 0.2661, 0.1313, 0.8958], ["O", 0.2107, 0.3405, 0.7765], ["Al", 0.4715, 0.6129, 0.2352], ["Al", 0.5682, 0.3784, 0.2176], ["O", 0.2006, 0.6548, 0.0018], ["O", 0.0625, 0.2284, 0.9409], ["O", 0.2886, 0.9072, 0.7443], ["O", 0.4492, 0.3343, 0.8622], ["O", 0.9502, 0.034, 0.0414], ["Ta", 0.5278, 0.8021, 0.0326], ["O", 0.4991, 0.6684, 0.3737], ["Ta", 0.0236, 0.3273, 0.8189], ["O", 0.0857, 0.0963, 0.1895], ["Al", 0.61, 0.0609, 0.5408], ["O", 0.022, 0.6514, 0.5293], ["Al", 0.0012, 0.3395, 0.5163], ["Ta", 0.1753, 0.2021, 0.2862], ["O", 0.4638, 0.097, 0.7531], ["O", 0.7012, 0.302, 0.2264], ["O", 0.5839, 0.9097, 0.5546], ["O", 0.7303, 0.0468, 0.1166], ["Ta", 0.4469, 0.1223, 0.1178], ["Al", 0.3383, 0.1106, 0.5047], ["O", 0.2536, 0.6522, 0.6509], ["O", 0.8864, 0.4382, 0.8596], ["O", 0.4266, 0.4674, 0.591], ["O", 0.6567, 0.4459, 0.9254], ["Al", 0.222, 0.5278, 0.908], ["O", 0.8928, 0.8147, 0.9353], ["O", 0.6647, 0.745, 0.1367], ["O", 0.3478, 0.5253, 0.1924], ["O", 0.3862, 0.7993, 0.9537], ["O", 0.8685, 0.2487, 0.5186], ["O", 0.253, 0.1326, 0.6408], ["O", 0.1499, 0.8453, 0.5351], ["O", 0.8693, 0.1161, 0.2956], ["O", 0.9326, 0.8622, 0.6775], ["Al", 0.5078, 0.4989, 0.8754], ["O", 0.876, 0.2426, 0.7925], ["O", 0.6477, 0.8829, 0.9519], ["Al", 0.9906, 0.8475, 0.8141], ["Ta", 0.2998, 0.8284, 0.6038], ["Al", 0.3217, 0.3716, 0.1354], ["O", 0.13, 0.4284, 0.5595], ["O", 0.6948, 0.0835, 0.4108], ["O", 0.2632, 0.3998, 0.9975], ["O", 0.7465, 0.0801, 0.6116], ["O", 0.0737, 0.9748, 0.8571], ["O", 0.8061, 0.0231, 0.8518], ["Al", 0.6756, 0.5675, 0.0417], ["Ta", 0.1956, 0.566, 0.2821], ["Al", 0.1568, 0.5816, 0.5554], ["Ta", 0.4727, 0.3431, 0.4912], ["O", 0.466, 0.3145, 0.1258], ["O", 0.4216, 0.7393, 0.159], ["O", 0.2083, 0.3717, 0.2462], ["O", 0.6367, 0.3409, 0.4972], ["O", 0.8851, 0.8759, 0.1916], ["O", 0.2792, 0.1066, 0.3597], ["O", 0.289, 0.1887, 0.1304], ["O", 0.0413, 0.7007, 0.8202], ["O", 0.9005, 0.7608, 0.401], ["Al", 0.6943, 0.5853, 0.6958], ["Al", 0.3012, 0.2917, 0.8858], ["Al", 0.9486, 0.0212, 0.1969], ["Ta", 0.7834, 0.7547, 0.2565], ["O", 0.0465, 0.27, 0.6583], ["O", 0.8262, 0.6034, 0.0289], ["O", 0.5518, 0.5738, 0.7475], ["O", 0.7454, 0.4328, 0.6817], ["O", 0.4566, 0.9534, 0.1086], ["O", 0.0736, 0.2508, 0.4029], ["Al", 0.9261, 0.5943, 0.4056], ["Al", 0.7535, 0.3636, 0.8214], ["O", 0.4892, 0.1578, 0.5162], ["O", 0.1944, 0.9291, 0.0538], ["Al", 0.7741, 0.3757, 0.5387], ["O", 0.5376, 0.13, 0.2519], ["Ta", 0.2706, 0.7782, 0.0785], ["Ta", 0.5807, 0.754, 0.49], ["O", 0.3108, 0.2823, 0.5052], ["O", 0.4774, 0.3975, 0.3418], ["O", 0.8021, 0.6439, 0.7857], ["O", 0.6672, 0.2305, 0.7975]]}, "run_times": ["r²SCAN and HSE06 on the channel's crystal in our DFT code (8 atoms): 8 s on 16 vCPUs (Intel Xeon).", "melt, quench and vibrations of the glass with PET-MAD, 6 runs (110 atoms): 2,132 to 2,252 s each on 4 vCPUs (AMD EPYC).", "r²SCAN relaxation of the glass in our DFT code, 6 runs (110 atoms): 205 to 323 s each on 16 vCPUs (AMD EPYC, Intel Xeon).", "levels of the glass in our DFT code, once with HSE06 and twice with dielectric-dependent PBE0, 6 runs (110 atoms): 183 to 778 s each on 16 vCPUs (AMD EPYC, Intel Xeon).", "melt and quench of the insulator on the channel with PET-MAD, 10 runs (284 atoms): 673 to 5,491 s each on 16 vCPUs (AMD EPYC, Intel Xeon).", "r²SCAN relaxation of the stack in our DFT code, 10 runs (380 atoms): 177 to 389 s each on 16 vCPUs (AMD EPYC, Intel Xeon)."]}